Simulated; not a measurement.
{"formula": "RbPa2Br8", "space_group": "P-1", "property": "band gap", "method": {"name": "HSE06, without phonons or spin–orbit coupling", "program": "dft", "known_error": "We have no test on such magnets, and in our tests on four magnetic dioxides of actinides HSE06 missed the measured gap by 0.3 eV on average."}, "notes": ["The least direct gap is taken within one spin.", "Spin–orbit coupling, which is left out, splits a partly filled f shell, and may change this gap markedly.", "Coordinates of k are in the reciprocal axes of the conventional cell.", "The remaining notes are on the crystal's structure and ground state.", "Few compounds of Pa have been made, so a missing competing phase is likelier than usual.", "A partly filled 5f shell has several states in r²SCAN, and a calculation can end in one that is up to 0.1 eV per atom above the lowest, with another gap and another ranking of the magnetic orders. An order of the 5f electrons can distort a crystal far more here than it really does: in our tests it strained a cubic one by 3.5%.", "r²SCAN puts the filled 5f levels of protactinium too high and the empty ones too low, so the real gap may be much wider than r²SCAN's, as it was by 1.5 to 2 eV in our tests of three dioxides.", "r²SCAN+rVV10 can choose the wrong magnetic order, or give one to a crystal that really has none."], "caution": "The crystal's structure or ground state is in some doubt; see the notes after the results.", "values": {"band_gap_eV": 0.79, "gap_type": "indirect, but nearly direct", "valence_top_at": "zone-boundary point k = (0.5, 0, −0.5)", "conduction_bottom_at": "zone-boundary point k = (0.5, −0.5, 0.5)", "least_direct_gap_eV": 0.81, "least_direct_gap_at": "zone-boundary point k = (0.5, −0.5, 0.5)", "band_gap_with_spin_orbit_eV": null}, "structure": {"cell": {"a": 7.001, "b": 7.062, "c": 8.53, "alpha": 107.79, "beta": 95.62, "gamma": 100.91}, "sites": [["Rb", "1a", 0, 0, 0], ["Pa", "2i", 0.3173, 0.2238, 0.5656], ["Br", "2i", 0.0945, 0.8392, 0.6002], ["Br", "2i", 0.1931, 0.4253, 0.8553], ["Br", "2i", 0.3269, 0.4406, 0.3167], ["Br", "2i", 0.3901, 0.9265, 0.2632]], "relaxed_in": "r²SCAN+rVV10", "starting_structure": "a calculated one from the Alexandria database"}, "ground_state": {"method": "r²SCAN+rVV10", "program": "dft", "energy_above_hull_meV_per_atom": 26, "band_gap_eV": 0.13, "band_gap_with_spin_orbit_eV": 0.12, "magnetic_order": "ferromagnetic", "kind_of_order_is_decided_in_this_method": false}, "notes_on_the_results": {"notes": ["Both edges belong to the majority spin.", "HSE06 with spin–orbit coupling isn't set up here for magnets. The change that the coupling makes in r²SCAN+rVV10 would leave a gap of 0.78 eV, but what it does to this partly filled shell there needn't hold in HSE06.", "The remaining notes are on the crystal's structure and ground state.", "The crystal's relaxation began in space group C2/m with 11 atoms in the primitive cell, and didn't keep that symmetry.", "The ground state's moments on protactinium are the spins alone, without the orbital moments that spin–orbit coupling brings. The real moments on protactinium, and their order, may be quite different, or they may vanish.", "The magnetic order is undecided, since an order that lay near or below parallel spins in rougher runs has no final run on this structure."]}, "run_times": {"this_property": ["HSE06 single point with band energies, 2 runs (11 atoms, 18 k-points, bands at 7 k-points, spin-polarised): 13 to 14 min each on 16 vCPUs (Intel Xeon).", "PBEsol+U single point, 2 runs (11 atoms, 8 k-points, spin-polarised): 21 s to 4.4 min each on 4 vCPUs (Intel Xeon).", "PBEsol+U search for the lowest filling of the orbitals (11 atoms, 8 k-points, spin-polarised, light settings): 3.4 min on 4 vCPUs (Intel Xeon).", "HSE06 single point with band energies, with its SCF unconverged, 2 runs (11 atoms, 18 k-points, bands at 7 k-points, spin-polarised): 1.9 to 3.1 min each on 16 vCPUs (Intel Xeon).", "Together these used 9.2 vCPU-hours."]}}